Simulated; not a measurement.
{"formula": "Ba3Lu4O9", "space_group": "R32", "property": "vacancy", "of": {"defect": "Lu vacancy", "charge": 0}, "method": {"name": "r²SCAN supercell, relaxed in a fixed cell", "program": "dft", "known_error": "In 25 pure metals the vacancy's energy was 0.3 eV from the measured one on average and up to 1.1 eV off, and five vacancies other than O's in compounds with a gap were 0.2 to 1.1 eV too low; no alloy or metallic compound was checked, and of magnetic compounds only two oxides, whose O vacancies were 0.3 and 0.9 eV too high."}, "notes": ["Only the neutral defect was calculated, though in a crystal with a gap a charged one may cost less.", "An element's sites are numbered in the order in which the structure lists them.", "The remaining notes are on the crystal's structure and ground state.", "The gap in r²SCAN is typically 20 to 30% too narrow, by our tests."], "values": {"formation_energy_with_its_atom_put_in_its_element_eV": null, "element_as": null, "change_of_net_moment_muB": null}, "structure": {"cell": {"a": 5.999, "c": 24.889}, "sites": [["Ba", "3a", 0, 0, 0], ["Ba", "6c", 0, 0, 0.4183], ["Lu", "6c", 0, 0, 0.157], ["Lu", "6c", 0, 0, 0.2819], ["O", "9d", 0.5498, 0, 0], ["O", "18f", 0.0121, 0.4611, 0.4436]], "relaxed_in": "r²SCAN", "starting_structure": "a calculated one from the Open Quantum Materials Database"}, "ground_state": {"method": "r²SCAN", "program": "dft", "energy_above_hull_meV_per_atom": 8, "magnetic_order": "none"}, "notes_on_the_results": {"notes": ["Its energy isn't settled. Of the 28 atoms over 5.1 Å away, it moves 3 by more than the 0.5 Å that is allowed. The largest such move is O's 0.60 Å, so the supercell may be too small for it, or the crystal unstable. The crystal itself has a lower form, into which the defect lets it relax. With the atom put back, the supercell of 64 atoms relaxes to 8 meV per atom under the crystal, or 0.54 eV in all. There O has moved furthest, by 0.64 Å, and to within 0.1 Å the space group is R3. In a supercell of 64 atoms that repeats every 10.8 Å, the calculation gave 12.45 eV for the vacancy on Lu1, against hcp Lu (space group P6_3/mmc, ferromagnetic in r²SCAN, unlike the real metal; the moments lower that metal by about 25 meV per Lu atom). The vacancy is set against the supercell relaxed without it, which lies 0.54 eV under the undistorted crystal. The cell's net moment changed by 1.00 μB. A lone vacancy's energy in this crystal may be very different, so nothing here counts as a value. A learned potential (PET-OMat) gave DFT its first guess. Seven further starting structures for DFT had a new bond between two of the vacancy's anions. One of those gave the lowest form. Its lead over the other forms may include the crystal's own gain.", "The remaining notes are on the crystal's structure and ground state.", "The crystal lies 8 meV per atom above another structure of this formula, one from the Materials Project in space group R3."]}, "run_times": {"this_property": ["The learned potential PET-OMat, relaxations of a supercell with a vacancy (63 atoms, 2 defect positions): 93 s on 16 vCPUs (AMD EPYC).", "r²SCAN relaxation in a fixed cell, 27 runs (9 k-points): from 47 s (63 atoms, 6 steps) to 4.4 min (63 atoms, spin-polarised, 13 steps) on 16 vCPUs (AMD EPYC), summing to 57 min.", "r²SCAN single point, 38 runs: from 34 s (63 atoms, 9 k-points, spin-polarised) to 3.5 min (63 atoms, 3×3×3 k-mesh, spin-polarised) on 16 vCPUs (AMD EPYC), summing to 42 min.", "r²SCAN single point, 2 runs (16 atoms): 13 s (36 k-points) and 20 s (108 k-points) on 4 vCPUs (AMD EPYC).", "Together these used 27 vCPU-hours.", "Its runs, timed or not, include those on the perfect crystal, but not any shared ones behind its element's energy."]}}